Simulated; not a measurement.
{"subject": "A step of wet etching: the Si–Si bond of Si(OH)₂–Si on an edge of a ten-atom cage cut from silicon and capped with H, as on a (100) face, attacked in water by H₃O⁺ (hydrolysis), with 3 further water molecules", "context": "The cluster is a free molecule that stands for one site of silicon, with no lattice to hold it. The etchant is met in acid baths. Clusters and etchants are crossed systematically, so this needn't be a workable etch, and one step's rate isn't a film's etch rate.", "cluster_smiles": "O[Si:1]1(O)[SiH]2[SiH2][SiH]3[SiH2][SiH]([SiH2]2)[SiH2][SiH:2]1[SiH2]3", "etchant_smiles": "[OH3+:3]", "numbered_atoms": "1 is the centre, 2 leaves it, and 3 or an atom like it attacks. Protons on N, O, S and halogens are free to move, so the names are of the starting forms.", "total_charge": 1, "method": {"search": "A learned potential (OrbMol-v2), with a correction for the solvent that we fitted to DFT, searched at random for the complexes, intermediates and saddles, with protons passing directly or by way of the other molecules. It kept only paths on which the named etchant breaks the named bond, though a water may bind the centre too, and which leave the cluster's other bonds whole. So an attack by another of the molecules, on another bond or on a capping group may be faster. Most of that search ran on a quicker network that we taught to copy the potential, which then refined the lowest. All structures are closed shells, so no path by way of radicals, or of the solid's own electrons and holes, was searched.", "structures_and_vibrations": "B3LYP-D4 in PySCF, in a C-PCM continuum of water with SMD's radii (but at least 2 Å for metals), then converged the lowest candidates, followed each saddle downhill to both its ends by relaxations in short steps, and gave the vibrations, by differences of its forces. Its basis is def2-SVP on H to F, and def2-TZVP on heavier atoms without the main groups' f functions, with diffuse functions on N, chalcogens and halogens. Every structure, vibration and energy here is from DFT or beyond. ", "energies": "Final energies are single points by PySCF, in the def2-TZVPD basis with density fitting, in SMD's continuum of water at 25 °C, with SMD18's radii for Br and I and at least 2 Å for each metal. Elements past Kr have def2's scalar-relativistic core potentials, and there is no other relativity, no spin–orbit coupling and no counterpoise correction. The second continuum is C-PCM, with 1.2 times the van der Waals radii (1.32 Å for H, and at least 2.4 Å for metals) and no surface tensions. The values in a vacuum are on the same structures. There most ions with two or more negative charges don't bind their last electrons, which only the basis holds in.", "charges_and_bond_orders": "Charges, Wiberg's bond orders (both in intrinsic atomic orbitals) and frontier levels are ωB97M-V's in SMD. Atoms are numbered by their lines in that point's own structure, and angles are in degrees.", "free_energies": "A free energy adds to each method's energy the zero-point and thermal terms of a rigid rotor and harmonic oscillator, with Grimme's free-rotor entropy for soft modes, at 1 mol/L. Each state is the lowest arrangement that was found for it, with no symmetry number or entropy of conformers, so values are for one bond. Changes of conformer and of hydrogen bonds, the moves of protons away from an intermediate's centre or within the reactants' and products' complexes, and a metal's uptake of water are all taken to be fast.", "barriers_and_rates": "The barrier is the largest rise in free energy along the path, from the separate reactants, their complex, or any intermediate that is reached before that rise's top. B3LYP-D4, with estimated thermal terms, judges which minima off the path are so reached. But where such a minimum seemed deep enough to raise the barrier, and its way in lay within about 30 kJ/mol of that top, ωB97M-V at 25 °C settles it for all methods. Every method's barrier is along the path that is lowest by ωB97M-V, which needn't be its own lowest. Rates are Eyring's, with no tunnelling or recrossing. The continuum is that of pure water at 25 °C at every temperature, which is a rough stand-in for a hot or concentrated bath, and its own entropy is counted in the energy. Bringing molecules together costs a gas's entropy here, so a barrier from the separate reactants probably grows too fast with temperature, by roughly 15 kJ/mol in 100 K, and these rates give no reliable activation energy."}, "known_errors": "These calculations missed their check against measurements, in every method. On 31 measured rates of molecules in water, ωB97M-V's barriers are 13 kJ/mol (17%) off on average, which is over a hundredfold in rate. It orders 49 of 53 clearly different pairs of molecules' rates rightly, but its differences are about as far off as the measured ones are large. Against 19 etch rates of Si, Ge and their compounds, each taken as one site's barrier, it's 27 kJ/mol (30%) off, and orders only 16 of 21 clear pairs rightly, so it doesn't predict selectivities. Its 22 activation energies are 30 kJ/mol (51%) too low on average. No molecule tested an oxidation, fluoride's attack on Si, or any bond of Si or Ge but Si–O, and nothing tested HfO₂, ZrO₂, a low-k film or any III–V compound but AlN. For Si–Si and Si–H bonds, ωB97M-V's barriers are 4 kJ/mol (5%) off on average against five etch rates of silicon, in baths with no oxidant. H₃O⁺ has to stay beside the bond, and one of its own few waters attacks, so its barrier is probably higher than in a bath. Water's own path also runs in such a bath, so a barrier above water's doesn't mean that this etchant slows the step. In our own tests, three new searches in place of the one, with an earlier and less thorough way of following them up, moved 102 barriers by 4 kJ/mol (6%) on average, 13 of them by over 10, and by at most 26. Converging and vibrating the structures again in a triple-zeta basis on every atom moved 21 smaller cases' barriers by 1.2 kJ/mol (1.4%) on average, and by at most 4. The forces leave out the grid's response. Adding it, on a finer grid, moved 34 structures' free energies by 0.3 kJ/mol on average (0.4% of a typical barrier), and by at most 3.", "separate_reactants": {"about": "The zero of every level is the cluster alone at 1 mol/L, and the etchant together with its waters at 1 mol/L, each in the continuum.", "cluster": {"centre": "Si2", "centre's_charge": 1.12, "centre's_neighbours": [{"atoms": "Si2–Si11", "group": "SiH(Si)(Si), which leaves", "length_ang": 2.355, "bond_order": 0.9, "charge": -0.06}, {"atoms": "Si2–O1", "group": "OH", "length_ang": 1.664, "bond_order": 0.76, "charge": -0.9, "hydrogen_bonds_accepted": 0, "angle_from_the_leaving_atom": 111}, {"atoms": "Si2–O3", "group": "OH", "length_ang": 1.664, "bond_order": 0.76, "charge": -0.9, "hydrogen_bonds_accepted": 0, "angle_from_the_leaving_atom": 110}, {"atoms": "Si2–Si4", "group": "SiH(Si)(Si)", "length_ang": 2.343, "bond_order": 0.94, "charge": -0.01, "angle_from_the_leaving_atom": 112}], "highest_filled_eV": -8.979, "lowest_empty_eV": 0.361}, "etchant_with_its_waters": {"molecules": "H₃O⁺ + 3 H₂O", "highest_filled_eV": -12.24, "imaginary_modes_counted_as_real_per_cm": ["30i"]}}, "mechanism": "direct: no adduct of the new group was found to lie on the path", "lowest_path_found": [{"point": "the reactants' complex", "molecules": "Si₁₀H₁₆O₂ + H₃O⁺ + 3 H₂O", "energy_without_thermal_terms_by_ωB97M-V_kJ_per_mol": -41.9, "centre": "Si2", "centre's_charge": 1.08, "centre's_neighbours": [{"atoms": "Si2–Si11", "group": "SiH(Si)(Si), which leaves", "length_ang": 2.346, "bond_order": 0.93, "charge": -0.02}, {"atoms": "Si2–O1", "group": "OH", "length_ang": 1.663, "bond_order": 0.76, "charge": -0.88, "hydrogen_bonds_accepted": 1, "angle_from_the_leaving_atom": 107}, {"atoms": "Si2–O3", "group": "OH", "length_ang": 1.676, "bond_order": 0.73, "charge": -0.86, "hydrogen_bonds_accepted": 1, "angle_from_the_leaving_atom": 111}, {"atoms": "Si2–Si4", "group": "SiH(Si)(Si)", "length_ang": 2.348, "bond_order": 0.93, "charge": -0.04, "angle_from_the_leaving_atom": 113}]}, {"point": "saddle 1", "what": "Between the two ends of its descents, Si2–O14 forms, Si2–Si11 breaks and H37 moves from O14 to O16.", "unstable_mode_per_cm": "62i", "that_mode_mostly_changes": ["Si2–Si11"], "free_energy_at_25_C_kJ_per_mol": {"ωB97M-V": 120.3, "PBE0-D3(BJ)": 117.3, "r²SCAN-D4": 115.9, "LC-ωPBE-D3(BJ)": 135.7, "ωB97M-V in C-PCM": 141.3}, "energy_without_thermal_terms_by_ωB97M-V_kJ_per_mol": 45.4, "centre": "Si2", "centre's_charge": 1.45, "centre's_neighbours": [{"atoms": "Si2–Si11", "group": "SiH(Si)(Si), which leaves", "length_ang": 3.121, "bond_order": 0.28, "charge": -0.4}, {"atoms": "Si2–O1", "group": "OH", "length_ang": 1.656, "bond_order": 0.76, "charge": -0.89, "hydrogen_bonds_accepted": 0, "angle_from_the_leaving_atom": 83}, {"atoms": "Si2–O3", "group": "OH", "length_ang": 1.693, "bond_order": 0.65, "charge": -0.82, "hydrogen_bonds_accepted": 1, "angle_from_the_leaving_atom": 81}, {"atoms": "Si2–Si4", "group": "SiH(Si)(Si)", "length_ang": 2.333, "bond_order": 0.91, "charge": -0.04, "angle_from_the_leaving_atom": 85}, {"atoms": "Si2–O14", "group": "OH", "length_ang": 1.719, "bond_order": 0.61, "charge": -0.83, "hydrogen_bonds_accepted": 1, "angle_from_the_leaving_atom": 175}], "other_changing_bonds": [{"atoms": "O14–H37", "length_ang": 1.409, "bond_order": 0.25}, {"atoms": "O16–H37", "length_ang": 1.068, "bond_order": 0.57}]}, {"point": "intermediate 1", "what": "an intermediate with the bond broken and a new group on the centre", "molecules": "Si₁₀H₁₇O₃⁻ + 2 H₃O⁺ + H₂O", "free_energy_at_25_C_kJ_per_mol": {"ωB97M-V": 116.0, "PBE0-D3(BJ)": 112.2, "r²SCAN-D4": 106.4, "LC-ωPBE-D3(BJ)": 135.4, "ωB97M-V in C-PCM": 138.5}, "energy_without_thermal_terms_by_ωB97M-V_kJ_per_mol": 39.9, "centre": "Si2", "centre's_charge": 1.57, "centre's_neighbours": [{"atoms": "Si2–Si11", "group": "SiH(Si)(Si), which leaves", "length_ang": 4.069, "bond_order": 0, "charge": -0.39}, {"atoms": "Si2–O1", "group": "OH", "length_ang": 1.673, "bond_order": 0.67, "charge": -0.85, "hydrogen_bonds_accepted": 1, "angle_from_the_leaving_atom": 89}, {"atoms": "Si2–O3", "group": "OH", "length_ang": 1.643, "bond_order": 0.78, "charge": -0.9, "hydrogen_bonds_accepted": 0, "angle_from_the_leaving_atom": 155}, {"atoms": "Si2–Si4", "group": "SiH(Si)(Si)", "length_ang": 2.345, "bond_order": 0.9, "charge": -0.08, "angle_from_the_leaving_atom": 80}, {"atoms": "Si2–O14", "group": "OH", "length_ang": 1.652, "bond_order": 0.72, "charge": -0.86, "hydrogen_bonds_accepted": 1, "angle_from_the_leaving_atom": 47}]}, {"point": "saddle 2", "what": "Between the two ends of its descents, H36 moves from O14 to Si11 and H41 moves from O16 to O14.", "unstable_mode_per_cm": "704i", "that_mode_mostly_changes": ["O14–H36", "Si11–H36", "O14–H41"], "free_energy_at_25_C_kJ_per_mol": {"ωB97M-V": 110.9, "PBE0-D3(BJ)": 102.9, "r²SCAN-D4": 92.7, "LC-ωPBE-D3(BJ)": 125.3, "ωB97M-V in C-PCM": 130.1}, "energy_without_thermal_terms_by_ωB97M-V_kJ_per_mol": 48.5, "note": "By ωB97M-V, with the thermal terms, it lies under a neighbouring minimum, and so is no barrier from that side.", "centre": "Si2", "centre's_charge": 1.57, "centre's_neighbours": [{"atoms": "Si2–Si11", "group": "SiH(Si)(Si), which leaves", "length_ang": 4.05, "bond_order": 0, "charge": -0.29}, {"atoms": "Si2–O1", "group": "OH", "length_ang": 1.674, "bond_order": 0.67, "charge": -0.85, "hydrogen_bonds_accepted": 1, "angle_from_the_leaving_atom": 89}, {"atoms": "Si2–O3", "group": "OH", "length_ang": 1.645, "bond_order": 0.78, "charge": -0.9, "hydrogen_bonds_accepted": 0, "angle_from_the_leaving_atom": 154}, {"atoms": "Si2–Si4", "group": "SiH(Si)(Si)", "length_ang": 2.346, "bond_order": 0.9, "charge": -0.08, "angle_from_the_leaving_atom": 82}, {"atoms": "Si2–O14", "group": "OH", "length_ang": 1.643, "bond_order": 0.74, "charge": -0.87, "hydrogen_bonds_accepted": 1, "angle_from_the_leaving_atom": 44}], "other_changing_bonds": [{"atoms": "Si11–H36", "length_ang": 1.93, "bond_order": 0.41}, {"atoms": "O14–H36", "length_ang": 1.152, "bond_order": 0.47}, {"atoms": "O14–H41", "length_ang": 1.324, "bond_order": 0.31}, {"atoms": "O16–H41", "length_ang": 1.114, "bond_order": 0.51}]}, {"point": "the products' complex", "molecules": "Si₁₀H₁₈O₃ + H₃O⁺ + 2 H₂O", "energy_without_thermal_terms_by_ωB97M-V_kJ_per_mol": -114.5, "centre": "Si2", "centre's_charge": 1.56, "centre's_neighbours": [{"atoms": "Si2–Si11", "group": "SiH₂(Si)(Si), which leaves", "length_ang": 4.738, "bond_order": 0, "charge": 0.22}, {"atoms": "Si2–O1", "group": "OH", "length_ang": 1.675, "bond_order": 0.68, "charge": -0.86, "hydrogen_bonds_accepted": 1}, {"atoms": "Si2–O3", "group": "OH", "length_ang": 1.628, "bond_order": 0.78, "charge": -0.9, "hydrogen_bonds_accepted": 0}, {"atoms": "Si2–Si4", "group": "SiH(Si)(Si)", "length_ang": 2.326, "bond_order": 0.91, "charge": -0.05}, {"atoms": "Si2–O14", "group": "OH", "length_ang": 1.645, "bond_order": 0.78, "charge": -0.9, "hydrogen_bonds_accepted": 0}]}], "barrier": {"range_over_the_methods_kJ_per_mol": 25.4, "that_range_as_percent_of_ωB97M-V's_barrier": 21, "by_ωB97M-V_it_runs": "from the separate reactants to saddle 1", "its_parts_by_ωB97M-V_kJ_per_mol": {"energy_in_a_vacuum": 156.6, "the_continuum": -111.2, "zero_point_energy": 11.4, "thermal_enthalpy": -7.3, "minus_T_times_entropy": 70.8}, "the_same_rise_by_the_structures'_B3LYP-D4_kJ_per_mol": 137.5}, "rates": [{"celsius": 25, "barrier_by_ωB97M-V_kJ_per_mol": 120.3, "log10_of_the_rate_per_second_with_1_mol_per_L_of_etchant": {"ωB97M-V": -8.3, "PBE0-D3(BJ)": -7.7, "r²SCAN-D4": -7.5, "LC-ωPBE-D3(BJ)": -11.0, "ωB97M-V in C-PCM": -12.0}, "log10_of_the_dilute_rate_constant_from_the_separate_reactants_by_ωB97M-V_L_per_mol_s": -8.3}, {"celsius": 80, "barrier_by_ωB97M-V_kJ_per_mol": 133.1, "log10_of_the_rate_per_second_with_1_mol_per_L_of_etchant": {"ωB97M-V": -6.8, "PBE0-D3(BJ)": -6.4, "r²SCAN-D4": -6.2, "LC-ωPBE-D3(BJ)": -9.1, "ωB97M-V in C-PCM": -9.9}}, {"celsius": 160, "barrier_by_ωB97M-V_kJ_per_mol": 151.8, "log10_of_the_rate_per_second_with_1_mol_per_L_of_etchant": {"ωB97M-V": -5.4, "PBE0-D3(BJ)": -5.0, "r²SCAN-D4": -4.8, "LC-ωPBE-D3(BJ)": -7.2, "ωB97M-V in C-PCM": -7.9}}], "net_reaction": {"about": "That bond's reaction with the neutral reagent, between separate molecules in the continuum with no explicit water, each at 1 mol/L but for water, which is pure. Against eight measured equilibria, ωB97M-V's net reactions are 28 kJ/mol (109%) too favourable for the four in which HF replaces a borate's OH, and 6 (47%) off on average for the rest.", "smiles": "O + O[Si]1(O)[SiH]2[SiH2][SiH]3[SiH2][SiH]([SiH2]2)[SiH2][SiH]1[SiH2]3 >> O[Si](O)(O)[SiH]1[SiH2][SiH]2[SiH2][SiH2][SiH2][SiH]([SiH2]2)[SiH2]1", "free_energy_at_25_C_kJ_per_mol": {"ωB97M-V": -79.0, "PBE0-D3(BJ)": -58.4, "r²SCAN-D4": -73.4, "LC-ωPBE-D3(BJ)": -63.9, "ωB97M-V in C-PCM": -79.3}, "energy_without_thermal_terms_by_ωB97M-V_kJ_per_mol": -101.0}, "other_saddles_or_held_points": {"about": "These are the structures' own B3LYP-D4 energies, with no thermal terms, above the reactants' complex. None is on the paths above.", "list": [{"between": ["the reactants' complex", "an adduct"], "is_a_saddle": true, "energy_kJ_per_mol": 59.2, "changing_bonds_ang": ["Si–O 2.27", "O–H 1.11", "O–H 1.33"]}, {"between": ["the reactants' complex", "a side reaction's product"], "is_a_saddle": true, "energy_kJ_per_mol": 108.2, "changing_bonds_ang": ["Si–O 1.88", "Si–O 1.85", "O–H 1.21", "O–H 1.20"]}, {"between": ["an adduct", "an adduct"], "is_a_saddle": true, "energy_kJ_per_mol": 109.0, "changing_bonds_ang": ["O–H 1.23", "O–H 1.19"]}, {"between": ["intermediate 1", "an adduct"], "is_a_saddle": true, "energy_kJ_per_mol": 112.1, "changing_bonds_ang": ["Si–Si 3.00"]}, {"between": ["an adduct", "an adduct"], "is_a_saddle": true, "energy_kJ_per_mol": 113.0, "changing_bonds_ang": ["O–H 1.19", "O–H 1.23"]}, {"between": ["intermediate 1", "an intermediate with the bond broken and a new group on the centre"], "is_a_saddle": true, "energy_kJ_per_mol": 114.2, "changing_bonds_ang": ["O–H 1.14", "O–H 1.28"]}, {"between": ["the products' complex", "an adduct"], "is_a_saddle": true, "energy_kJ_per_mol": 126.8, "changing_bonds_ang": ["Si–Si 3.25", "Si–H 2.61"]}, {"between": ["the reactants' complex", "an intermediate with the bond broken and a new group on the centre"], "is_a_saddle": true, "energy_kJ_per_mol": 127.5, "changing_bonds_ang": ["Si–Si 3.39"]}, {"between": ["the products' complex", "an adduct"], "is_a_saddle": true, "energy_kJ_per_mol": 134.2, "changing_bonds_ang": ["Si–Si 2.99", "O–H 1.51", "O–H 1.04"]}]}, "starts_in_the_search": 9077, "series": ["A bond on an edge of a ten-atom cage cut from silicon and capped with H, as on a (100) face, in which what changes is the centre's groups", "Si–Si bonds of a centre with OH in cages cut from silicon, in which what changes is the site", "M(OH)₂–M′ in a ten-atom cage, as on a (100) face, in which what changes is the elements", "Si(OH)₂–Si on an edge of a ten-atom cage cut from silicon and capped with H, as on a (100) face with each etchant"], "structures_ang": {"the separate cluster": ["O 3.555 0.359 -0.351", "Si 2.045 0.842 -0.855", "O 2.138 2.064 -1.981", "Si 0.986 1.760 1.022", "Si -1.147 2.486 0.368", "Si -2.376 0.683 -0.498", "Si -2.572 -0.973 1.155", "Si -0.442 -1.725 1.794", "Si 0.789 0.082 2.650", "Si 0.649 -2.627 -0.079", "Si 0.848 -0.983 -1.741", "Si -1.282 -0.225 -2.367", "H 4.084 -0.214 -0.927", "H 2.368 1.843 -2.897", "H 1.786 2.905 1.550", "H -1.023 3.558 -0.659", "H -1.868 3.056 1.539", "H -3.735 1.155 -0.897", "H -3.371 -2.116 0.630", "H -3.288 -0.421 2.339", "H -0.577 -2.775 2.846", "H 0.098 0.624 3.853", "H 2.142 -0.377 3.068", "H -0.129 -3.788 -0.594", "H 2.000 -3.118 0.308", "H 1.570 -1.532 -2.928", "H -2.090 -1.351 -2.914", "H -1.156 0.807 -3.433"], "the reactants' complex": ["O 0.542 1.529 -1.403", "Si -0.491 0.582 -0.507", "O -1.811 1.481 0.002", "Si 0.544 -0.152 1.468", "Si -0.973 -1.508 2.634", "Si -1.615 -3.316 1.281", "Si 0.294 -4.549 0.687", "Si 1.792 -3.192 -0.508", "Si 2.440 -1.385 0.845", "Si 0.738 -2.415 -2.458", "Si -1.179 -1.187 -1.886", "Si -2.667 -2.532 -0.666", "O -0.396 4.038 -2.215", "O 0.428 4.673 0.128", "O -1.301 3.609 1.659", "O 2.428 2.961 0.012", "H 1.269 1.996 -0.924", "H -2.500 1.715 -0.641", "H 0.936 1.031 2.289", "H -2.167 -0.706 3.018", "H -0.341 -2.018 3.882", "H -2.560 -4.189 2.038", "H -0.104 -5.716 -0.149", "H 0.957 -5.070 1.915", "H 2.998 -3.988 -0.882", "H 3.141 -1.897 2.056", "H 3.386 -0.504 0.105", "H 1.671 -1.552 -3.234", "H 0.364 -3.575 -3.314", "H -1.842 -0.647 -3.109", "H -3.104 -3.689 -1.496", "H -3.877 -1.742 -0.307", "H -0.177 3.082 -2.131", "H -0.255 4.264 0.796", "H -1.358 4.076 -2.332", "H 0.044 4.506 -0.814", "H 1.251 4.093 0.169", "H -1.562 2.811 1.139", "H -0.920 3.268 2.483", "H 3.223 3.245 -0.469", "H 2.750 2.568 0.840"], "saddle 1": ["O 0.716 1.741 -2.717", "Si 0.274 1.575 -1.129", "O -1.344 1.953 -0.807", "Si 1.398 0.147 0.335", "Si -0.066 -0.851 1.877", "Si -1.073 -2.826 1.118", "Si 0.646 -4.273 0.438", "Si 1.750 -3.370 -1.426", "Si 2.796 -1.372 -0.788", "Si 0.199 -2.781 -3.081", "Si -1.082 -1.030 -2.186", "Si -2.431 -2.258 -0.706", "O -0.712 3.151 3.017", "O 0.913 3.077 -0.593", "O -2.180 3.569 0.929", "O 1.457 3.788 1.717", "H 0.460 1.010 -3.300", "H -1.845 2.895 0.202", "H 2.316 0.999 1.162", "H -1.099 0.156 2.262", "H 0.734 -1.128 3.106", "H -1.819 -3.446 2.255", "H 0.071 -5.602 0.077", "H 1.605 -4.504 1.556", "H 2.798 -4.326 -1.896", "H 3.936 -1.656 0.133", "H 3.369 -0.692 -1.986", "H 0.991 -2.334 -4.269", "H -0.529 -4.010 -3.527", "H -2.060 -0.787 -3.321", "H -3.082 -3.504 -1.222", "H -3.548 -1.426 -0.157", "H -0.750 2.227 3.321", "H -1.661 3.398 1.791", "H -0.919 3.698 3.795", "H 0.741 3.861 -1.141", "H 1.240 3.476 0.719", "H -1.985 1.247 -0.989", "H -3.124 3.393 1.101", "H 0.667 3.528 2.297", "H 2.232 3.285 2.031"], "intermediate 1": ["O 2.652 1.197 -0.270", "Si 1.650 1.098 -1.606", "O 2.484 1.873 -2.790", "Si 1.077 -1.107 -2.163", "Si -1.175 -1.314 -2.841", "Si -2.688 -2.272 -1.313", "Si -1.641 -3.984 -0.100", "Si 0.133 -3.050 1.120", "Si 1.793 -2.561 -0.458", "Si -0.550 -1.128 2.286", "Si -1.507 0.508 0.892", "Si -3.432 -0.639 0.203", "O 0.158 3.413 2.294", "O 0.350 2.025 -1.178", "O 2.030 1.624 2.170", "O 0.405 4.299 -0.137", "H 3.527 0.777 -0.300", "H 2.224 1.754 -3.717", "H 1.914 -1.406 -3.365", "H -1.659 0.031 -3.263", "H -1.146 -2.163 -4.068", "H -3.799 -2.854 -2.126", "H -2.633 -4.611 0.819", "H -1.130 -5.059 -0.999", "H 0.693 -4.076 2.052", "H 3.000 -1.969 0.184", "H 2.222 -3.832 -1.110", "H -1.360 -1.605 3.451", "H 0.714 -0.619 2.931", "H -2.049 1.424 1.983", "H -4.366 0.256 -0.548", "H -4.282 -1.329 1.225", "H -0.704 2.959 2.362", "H 1.307 2.343 2.242", "H 0.205 4.026 3.049", "H -0.323 1.531 -0.549", "H 1.266 4.740 -0.267", "H 2.258 1.467 1.178", "H 1.642 0.791 2.518", "H 0.318 4.067 0.849", "H 0.421 3.375 -0.641"], "saddle 2": ["O 2.650 1.171 -0.233", "Si 1.635 1.091 -1.562", "O 2.453 1.900 -2.738", "Si 1.106 -1.110 -2.178", "Si -1.136 -1.333 -2.881", "Si -2.672 -2.234 -1.341", "Si -1.667 -3.957 -0.108", "Si 0.143 -3.065 1.091", "Si 1.801 -2.601 -0.498", "Si -0.504 -1.152 2.290", "Si -1.491 0.509 0.947", "Si -3.409 -0.586 0.161", "O 0.189 3.458 2.325", "O 0.315 1.949 -1.091", "O 2.071 1.696 2.195", "O 0.275 4.216 -0.203", "H 3.534 0.772 -0.278", "H 2.171 1.808 -3.661", "H 1.957 -1.377 -3.376", "H -1.612 -0.002 -3.353", "H -1.101 -2.227 -4.075", "H -3.797 -2.798 -2.147", "H -2.671 -4.542 0.825", "H -1.193 -5.057 -0.997", "H 0.689 -4.104 2.016", "H 3.028 -2.048 0.143", "H 2.188 -3.878 -1.163", "H -1.329 -1.631 3.442", "H 0.755 -0.638 2.933", "H -2.020 1.439 2.026", "H -4.295 0.348 -0.599", "H -4.291 -1.255 1.167", "H -0.670 3.014 2.456", "H 1.329 2.401 2.261", "H 0.276 4.100 3.051", "H -0.389 1.391 -0.369", "H 1.094 4.703 -0.406", "H 2.280 1.500 1.205", "H 1.723 0.869 2.592", "H 0.256 4.059 0.791", "H 0.329 3.201 -0.660"], "the products' complex": ["O -2.965 -1.189 0.383", "Si -1.372 -1.703 0.345", "O -0.685 -0.799 -0.822", "Si -0.270 -1.306 2.355", "Si 1.830 -2.348 2.399", "Si 3.312 -1.372 0.866", "Si 3.566 0.895 1.412", "Si 1.506 1.992 1.177", "Si -0.094 1.021 2.595", "Si 0.897 2.025 -1.095", "Si 1.903 0.345 -2.399", "Si 2.566 -1.652 -1.354", "O -3.059 2.985 -0.010", "O -1.339 -3.323 0.057", "O -3.757 0.784 -1.099", "O -2.091 0.146 -2.996", "H -3.769 3.368 0.530", "H -2.423 -0.464 -3.676", "H -1.123 -1.855 3.449", "H 2.396 -2.224 3.772", "H 1.666 -3.799 2.104", "H 4.630 -2.058 1.005", "H 4.063 1.021 2.811", "H 4.572 1.527 0.512", "H 1.663 3.410 1.619", "H 0.278 1.340 4.002", "H -1.426 1.640 2.334", "H 1.397 3.327 -1.631", "H -0.578 2.040 -1.256", "H 1.019 0.022 -3.554", "H 3.719 -2.190 -2.133", "H 1.496 -2.680 -1.404", "H -3.476 1.671 -0.653", "H -2.320 2.843 0.605", "H -3.170 0.634 -1.910", "H 3.146 0.945 -2.969", "H -1.790 -3.690 -0.720", "H -3.521 0.030 -0.464", "H -3.613 -1.664 0.927", "H -1.167 -0.535 -1.639", "H -1.617 0.845 -3.476"]}, "run_times": ["search by a learned potential (OrbMol-v2) plus a model of solvation (41 atoms): 1,076 s on 32 vCPUs (AMD EPYC).", "convergence of saddles, with the descents to their ends, by B3LYP-D4 in C-PCM water, in PySCF, 12 runs (41 atoms): 1,611 to 7,992 s each on 32 vCPUs (AMD EPYC, Intel Xeon).", "relaxation of the lowest candidates by B3LYP-D4 in C-PCM water, in PySCF, 4 runs (41 atoms): 502 to 2,408 s each on 32 vCPUs (AMD EPYC, Intel Xeon).", "vibrations by B3LYP-D4 in C-PCM water, in PySCF, 20 runs (28 to 41 atoms): 949 to 2,419 s each on 32 vCPUs (AMD EPYC, Intel Xeon).", "def2-TZVPD single points in PySCF, in four functionals in SMD water, and in ωB97M-V also in C-PCM and a vacuum, 14 runs (41 atoms): 878 to 1,979 s each on 16 vCPUs (AMD EPYC, Intel Xeon).", "search by a learned potential (OrbMol-v2) plus a model of solvation, 3 runs (13 to 31 atoms): 92 to 358 s each on 16 vCPUs (AMD EPYC, Intel Xeon).", "relaxation of the lowest candidates by B3LYP-D4 in C-PCM water, in PySCF, 2 runs (28 to 31 atoms): 405 to 1,045 s each on 16 vCPUs (AMD EPYC, Intel Xeon).", "relaxation of the lowest candidates by B3LYP-D4 in C-PCM water, in PySCF, 2 runs (3 to 13 atoms): 17 to 107 s each on 4 vCPUs (AMD EPYC).", "vibrations by B3LYP-D4 in C-PCM water, in PySCF, 2 runs (3 to 13 atoms): 7 to 149 s each on 4 vCPUs (AMD EPYC, Intel Xeon).", "search by a learned potential (OrbMol-v2) plus a model of solvation (3 atoms): 10 s on 4 vCPUs (AMD EPYC).", "def2-TZVPD single points in PySCF, in four functionals in SMD water, and in ωB97M-V also in C-PCM and a vacuum, 2 runs (28 to 31 atoms): 810 to 1,056 s each on 8 vCPUs (Intel Xeon).", "def2-TZVPD single points in PySCF, in four functionals in SMD water, and in ωB97M-V also in C-PCM and a vacuum, 2 runs (3 to 13 atoms): 18 to 98 s each on 4 vCPUs (AMD EPYC)."]}